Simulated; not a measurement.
{"material": "amorphous Zr₅₈Si₄₂ oxide", "family": "amorphous high-κ oxides", "design": {"base": "Zr", "second": "Si", "second_percent": 42, "third": null, "third_percent": 0, "fourth": null, "fourth_percent": 0, "nitrogen": 0}, "nominal_atomic_percent": {"O": 66.67, "Si": 14.0, "Zr": 19.33}, "method": "One cell of this glass, which learned potentials quenched from the melt and DFT then relaxed. One cell's values scatter about the glass's. Springs kept the hot anions from pairing. So fast a quench leaves more disorder than a real glass has, and the composition may really crystallise or unmix. VASP then calculated the cells in r²SCAN+rVV10 at one k-point, without spin. A cell counts as relaxed if no force is over 0.15 eV/Å. A learned potential proposes how the ions follow a strain or a field, and directions in which it slides are pinned. That can leave one cell's modulus a fifth too high. The moduli are Voigt's averages, an upper bound. Neighbours are counted within 1.32 times the cation's usual distance to its three nearest anions, and their means are over the cations. The mean bond length averages each kind of bond's median. The formation energy is from the elements' crystals and molecules, whose runs had their own cutoff and k-meshes, with no correction. The electrons' responses are plain r²SCAN's. The spectrum is of independent electrons on a finer mesh, with the empty bands raised by HSE06's shift. Tauc's line is fitted where α is 30,000 to 200,000 per cm, and no gap is given where it ends well below the cells' lowest transitions. The index is at 633 nm, from ε∞ in a finite field, with that spectrum's dispersion.", "check_against_measurements": {"summary": "Against measurements on dense films and bulk glasses of oxides and oxynitrides, this method's mean error, and its root-mean-square error in a change, were: density 1% low and 5% (45 cases); Young's modulus 18% low and 21% (29 cases); index 1% high and 3% (34 cases); dielectric constant κ 3% low and 37% (76 cases); Tauc gap 13% low and 23% (31 cases, and 1 with no value). Over amorphous materials of all sorts, they were 1% high and 2% for 50 bond lengths, and 1% high and 13% for 53 coordination numbers. No formation energy or thermal conductivity was compared.", "properties": {"density": {"bar": "met", "least_change_taken_as_resolved": "12%"}, "Young's modulus": {"bar": "missed, with an error in a change of 21% (23% among films), against a bar of 11% and 64% for predicting no change", "least_change_taken_as_resolved": "26%"}, "refractive index": {"bar": "missed, with an error in a change of 4.1% among films, against a bar of 3.5% and 19% for predicting no change", "least_change_taken_as_resolved": "7%"}, "dielectric constant κ": {"bar": "missed, with an error in a change of 37% (45% among films), against a bar of 15% and 90% for predicting no change", "least_change_taken_as_resolved": "57%"}, "Tauc gap": {"bar": "missed, with an error in a change of 23%, against a bar of 9% and 39% for predicting no change", "least_change_taken_as_resolved": "26%"}, "mean bond length": {"bar": "missed, with an error in a change of 2.7% among films, against a bar of 2% and 22% for predicting no change", "least_change_taken_as_resolved": "4%"}, "mean coordination number": {"bar": "missed, with an error in a change of 13% (15% among films), against a bar of 10% and 69% for predicting no change", "least_change_taken_as_resolved": "17%"}}}, "known_limit": "In the comparison with measurements, five of nine films with much La or Zr had a calculated κ of 1.6 to 1.8 times the measured one, though two of LaLuO₃ had a third too little. So a rise in κ that comes from adding either may not be real.", "atoms_in_the_cell": {"O": 66, "Si": 14, "Zr": 19}, "density_g_per_cm3": 4.213, "youngs_modulus_gpa": 112.513, "mean_coordination": 5.455, "mean_bond_length_angstrom": 1.98, "formation_energy_ev_per_atom": -3.332, "static_dielectric_constant": 13.911, "refractive_index": 1.916, "tauc_gap_ev": 5.291, "bulk_modulus_gpa": 92.373, "shear_modulus_gpa": 43.375, "electronic_dielectric_constant": 3.573, "hse06_gap_between_levels_at_gamma_ev": 4.843, "failures": [], "structure_from_the_learned_potential": {"cubic_cell_side_angstrom": 10.801, "positions_angstrom": {"O": [[2.69, 8.73, 2.237], [3.267, 4.939, 2.644], [0.625, 5.348, 2.328], [8.366, 2.94, 5.316], [3.204, 8.095, 9.274], [8.551, 8.428, 3.631], [9.208, 2.969, 9.58], [5.68, 9.835, 5.17], [8.028, 8.544, 1.006], [6.214, 7.83, 9.486], [4.522, 8.405, 0.805], [7.44, 5.29, 6.019], [7.241, 10.634, 2.54], [6.078, 8.312, 2.698], [9.918, 6.656, 0.117], [2.145, 3.009, 7.367], [0.836, 8.78, 10.35], [8.572, 8.459, 9.365], [2.358, 6.835, 0.554], [3.791, 10.556, 9.683], [6.032, 1.787, 3.503], [3.748, 4.781, 10.63], [0.111, 10.1, 7.57], [0.673, 4.639, 10.354], [8.322, 5.746, 2.195], [6.381, 4.705, 3.593], [4.252, 5.256, 5.585], [4.085, 7.901, 3.952], [9.746, 5.918, 4.824], [1.862, 0.37, 0.84], [2.562, 0.339, 7.059], [1.495, 10.653, 4.174], [9.443, 0.416, 4.193], [2.556, 2.907, 0.719], [3.269, 2.072, 4.738], [0.55, 7.649, 3.495], [9.675, 0.426, 10.199], [2.026, 8.377, 7.002], [10.776, 7.372, 8.165], [1.612, 6.206, 5.337], [4.416, 8.115, 6.565], [6.797, 10.524, 9.579], [2.086, 5.553, 8.411], [4.938, 3.422, 1.888], [4.53, 10.343, 2.817], [7.339, 0.858, 6.123], [6.603, 2.933, 10.39], [6.469, 7.335, 5.129], [10.316, 9.827, 1.883], [5.342, 3.062, 6.038], [9.504, 1.688, 7.371], [10.791, 2.373, 0.834], [8.26, 4.671, 0.055], [0.722, 1.968, 5.42], [0.838, 2.009, 9.256], [8.529, 3.079, 2.235], [5.376, 0.993, 0.973], [6.061, 5.971, 0.603], [1.469, 2.152, 2.9], [7.042, 9.267, 7.34], [5.128, 0.28, 7.411], [4.152, 2.53, 8.86], [7.302, 5.198, 8.846], [4.661, 5.906, 8.211], [10.584, 8.276, 5.709], [7.273, 2.957, 7.885]], "Si": [[0.409, 8.58, 7.207], [1.476, 1.811, 1.347], [3.602, 4.065, 1.281], [8.153, 2.172, 6.716], [7.531, 8.97, 2.505], [7.74, 3.71, 9.474], [10.25, 1.903, 10.12], [7.136, 9.081, 8.949], [4.434, 8.733, 2.477], [1.769, 1.441, 4.329], [6.358, 10.458, 6.497], [5.207, 8.249, 5.119], [5.723, 0.554, 2.472], [0.202, 6.861, 4.9]], "Zr": [[10.053, 4.658, 1.21], [4.503, 6.736, 10.183], [2.1, 6.699, 2.565], [4.715, 3.776, 4.179], [6.876, 4.233, 1.596], [2.272, 3.689, 9.284], [3.085, 6.414, 6.803], [2.658, 9.36, 0.258], [10.563, 9.659, 3.794], [3.8, 1.991, 6.873], [9.797, 9.385, 0.065], [6.079, 4.771, 7.141], [7.815, 6.734, 10.593], [7.857, 6.227, 4.244], [5.429, 1.154, 9.858], [0.873, 6.654, 9.816], [8.161, 1.781, 3.745], [0.615, 1.258, 7.247], [3.535, 9.573, 7.859]]}}, "structure_relaxed_by_dft": {"cubic_cell_side_angstrom": 10.785, "positions_angstrom": {"O": [[2.669, 8.749, 2.223], [3.268, 4.928, 2.639], [0.66, 5.347, 2.307], [8.372, 2.932, 5.311], [3.201, 8.09, 9.245], [8.523, 8.393, 3.668], [9.175, 2.965, 9.57], [5.726, 9.772, 5.124], [8.009, 8.548, 1.036], [6.202, 7.831, 9.483], [4.522, 8.4, 0.81], [7.53, 5.255, 6.009], [7.238, 10.625, 2.591], [6.058, 8.313, 2.729], [9.909, 6.682, 0.137], [2.162, 3.043, 7.34], [0.846, 8.774, 10.311], [8.567, 8.451, 9.373], [2.377, 6.828, 0.536], [3.803, 10.547, 9.659], [6.031, 1.809, 3.516], [3.74, 4.76, 10.604], [0.074, 10.087, 7.522], [0.653, 4.632, 10.334], [8.295, 5.769, 2.154], [6.377, 4.697, 3.577], [4.252, 5.263, 5.569], [4.054, 7.869, 3.923], [9.751, 5.855, 4.737], [1.838, 0.363, 0.811], [2.539, 0.369, 7.071], [1.521, 10.625, 4.227], [9.449, 0.413, 4.226], [2.536, 2.9, 0.714], [3.279, 2.066, 4.735], [0.569, 7.634, 3.485], [9.654, 0.417, 10.196], [1.996, 8.361, 6.994], [10.723, 7.356, 8.16], [1.62, 6.181, 5.323], [4.386, 8.123, 6.537], [6.792, 10.521, 9.536], [2.086, 5.556, 8.416], [4.919, 3.388, 1.881], [4.509, 10.351, 2.84], [7.319, 0.858, 6.104], [6.579, 2.957, 10.388], [6.398, 7.224, 5.145], [10.299, 9.818, 1.914], [5.347, 3.085, 6.032], [9.469, 1.673, 7.387], [10.762, 2.37, 0.836], [8.252, 4.677, 0.049], [0.723, 1.998, 5.41], [0.822, 2.016, 9.231], [8.526, 3.095, 2.237], [5.414, 0.977, 0.984], [6.032, 5.95, 0.61], [1.469, 2.122, 2.896], [7.057, 9.236, 7.314], [5.11, 0.25, 7.349], [4.141, 2.509, 8.856], [7.289, 5.214, 8.824], [4.656, 5.909, 8.19], [10.543, 8.217, 5.692], [7.243, 2.965, 7.873]], "Si": [[0.374, 8.556, 7.192], [1.462, 1.798, 1.34], [3.591, 4.052, 1.272], [8.129, 2.169, 6.713], [7.517, 8.96, 2.538], [7.719, 3.724, 9.456], [10.219, 1.899, 10.104], [7.134, 9.064, 8.93], [4.413, 8.741, 2.473], [1.778, 1.439, 4.335], [6.359, 10.416, 6.462], [5.186, 8.207, 5.092], [5.718, 0.564, 2.499], [0.206, 6.814, 4.872]], "Zr": [[10.048, 4.649, 1.224], [4.495, 6.721, 10.16], [2.132, 6.71, 2.563], [4.703, 3.775, 4.162], [6.855, 4.219, 1.573], [2.259, 3.687, 9.271], [3.078, 6.4, 6.8], [2.663, 9.351, 0.236], [10.567, 9.638, 3.823], [3.812, 2.006, 6.867], [9.797, 9.359, 0.087], [6.102, 4.814, 7.098], [7.808, 6.736, 10.619], [7.847, 6.203, 4.225], [5.423, 1.155, 9.853], [0.867, 6.646, 9.798], [8.171, 1.779, 3.744], [0.602, 1.266, 7.229], [3.503, 9.566, 7.827]]}}, "run_times": ["melt and quench on the learned potential PET-MAD-S 1.6 (with VASP's single points, to correct its pressure), 6 runs (99 to 102 atoms): 4,792 to 7,466 s each on 4 vCPUs (AMD EPYC).", "r²SCAN+rVV10 relaxation in VASP, 6 runs (99 to 102 atoms): 285 to 832 s each on 16 vCPUs (AMD EPYC, Intel Xeon).", "r²SCAN response to a field in VASP, 4 runs (99 to 102 atoms): 1,248 to 2,572 s each on 16 vCPUs (AMD EPYC).", "r²SCAN+rVV10 force constants in VASP, 4 runs (99 to 102 atoms): 447 to 760 s each on 16 vCPUs (AMD EPYC, Intel Xeon).", "r²SCAN+rVV10 elastic constants in VASP, 6 runs (99 to 102 atoms): 599 to 1,340 s each on 16 vCPUs (AMD EPYC, Intel Xeon).", "HSE06 levels in VASP, 4 runs (99 to 102 atoms): 155 to 342 s each on 16 vCPUs (AMD EPYC).", "r²SCAN optical spectrum in VASP, 4 runs (99 to 102 atoms): 582 to 1,940 s each on 16 vCPUs (AMD EPYC)."]}